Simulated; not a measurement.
{"title": "H₂O breaking the last Si–N back bond of (*N)SiF₃, on amorphous Si₃N₄ with 4.3 NH₂ and 4.3 NH per nm² (after 2 HF), at site 1", "sort": "cleavage of the last back bond", "process": "chemical etching, by neutral molecules or atoms in a vacuum, with no ions, light or solvent", "equation": "(*N)SiF₃ + H₂O(g) → *NH + SiF₃(OH)(g)", "notation": "A star marks an atom that is bound to the rest of the solid, a dot a dangling bond, and (g) one molecule or atom in the gas.", "surface": "amorphous Si₃N₄ with 4.3 NH₂ and 4.3 NH per nm². On the reacting Si atom, F took the place of NH₂. The surface had already been through (*N)₃SiF + HF(g) → (*N)₂SiF₂ + *NH. Then came (*N)₂SiF₂ + HF(g) → (*N)SiF₃ + *NH. Each earlier step gave the lowest such product that a search found, whatever its barrier. The values are those of this slab's site 1 alone, and a glass's other sites can differ widely, even with the same formula.", "molecules": ["H₂O, water"], "series": [{"series": "A molecule breaks one of a surface atom's bonds (the proton's relay: none; the surface: amorphous Si₃N₄ with 4.3 NH₂ and 4.3 NH per nm²; the site: 1; the bond: to *N (a back bond); the atom's end groups: F₃; the atom's bonds to the solid: 1; the earlier steps: 2 × HF)", "what_changes": "the etchant", "here": "H₂O"}, {"series": "A molecule breaks one of a surface atom's bonds (the etchant: H₂O; the proton's relay: none; the atom's end groups: F₃; the atom's bonds to the solid: 1; the earlier steps: 2 × HF; the kind of bond: one to the solid)", "what_changes": "the surface and its site", "here": "amorphous Si₃N₄ with 4.3 NH₂ and 4.3 NH per nm²; site 1; (*N)SiF₃; bond to *N (a back bond)"}, {"series": "A molecule breaks one of a surface atom's bonds (the etchant: H₂O; the proton's relay: none; the surface: amorphous Si₃N₄ with 4.3 NH₂ and 4.3 NH per nm²; the site: 1; the atom's end groups at first: F; the kind of bond: one to the solid; the earlier steps' gas: HF)", "what_changes": "the number of earlier steps on that atom", "here": "2, (*N)SiF₃, bond to *N (a back bond)"}], "method": {"slab": "The slab was cut from a glass that learned NEP potentials quenched from the melt, and that r²SCAN+rVV10 relaxed to zero stress. Its lower part is held, and the cut bonds there are capped with H. The learned PET-MAD-S 1.6 annealed both the glass and the slab's top, and r²SCAN+rVV10 then chose among several forms. For this record DFT relaxed all but the 39 held atoms of the slab's 107 (Si₃₁N₄₅H₂₈F₃), in a periodic cell of 10.73 by 10.87 Å at 87° (1.16 nm²) that is 25 Å high. The cell's sides and the held atoms' places were set beforehand, with our DFT code, another plane-wave PAW code.", "dft": "Plane-wave PAW DFT in VASP 6.6.1, with a cutoff of 500 eV, the Γ point alone, Gaussian smearing of 0.01 eV and a dipole correction. Each gas is one molecule in a box, at the same cutoff. The PAW datasets are VASP's F_GW_new, H_GW, N_GW_new, O_GW_new and Si, whose projectors are applied in real space on slabs. Structures were converged on r²SCAN+rVV10's own forces, to 0.03 eV/Å unless a doubt says otherwise, by our optimiser, in which a learned potential only chooses the next point. Each energy is then a single point from a fresh start, with its total moment held at a whole number. Where a closed shell on a slab had orbitals that polarise easily, or a narrow gap, a start with opposed moments was tried too, and a triplet if that won, if the gap was narrow or, in r²SCAN+rVV10, if one atom had filled and empty levels close together. A molecule with a small gap was tried at other total moments. Other methods began from r²SCAN+rVV10's moments, and on a slab kept an open shell's total. The lowest state is given, and that search can miss a lower one. The values in HSE06-D3(BJ), rev-vdW-DF2 and RPBE are such single points on r²SCAN+rVV10's structures, and not those methods' own minima or saddles. RPBE has no dispersion term, so can put a state that dispersion binds, as it does a large adsorbed molecule, far too high. Short launches in RPBE start each run, seed its spins, and print the charges of r²SCAN+rVV10's orbitals, which they then hold still. Their energies and forces, of which VASP can warn, aren't used. HSE06's exact exchange is on VASP's coarser grid (PRECFOCK = Fast), which by an estimate puts about 1% of such cases off by 0.02 to 0.05 eV, or over 10% of a small value.", "search": "Paths were searched with the potential PET-MAD (PET-MAD-S 1.6, learned from r²SCAN without spin), with D3(BJ) added. From 1 choice of reacting atoms it relaxed 156 poses with the bonds half made, tried to climb from 6 of them to saddles, and drove the bonds from 16 other starts, and found 21 paths, repeats included. 4 of the lowest paths were then tried in DFT. Each saddle has a negative curvature in DFT, and was followed down on both sides. A lower path, or another reaction altogether, may exist. Any barrier between the gas and the path's start wasn't searched for in DFT. Beside those counts, a second search from 24 new starts, with another learned potential, offered DFT two further paths. The lowest product was also sought by a second search, from new starts. DFT also relaxed an adsorbed form that an earlier search had met on this surface, for this step or another. That gave the adsorbed complex. ", "zero_point_terms": "They are harmonic, from the vibrations of 10 atoms at and around the reacting bonds, with all the others held. DFT's are from central differences of 0.03 Å, which soften the turning of an X–H, so that a free H₂'s or HF's reads up to about 200i cm⁻¹. "}, "known_errors": ["Where 17 saddles from the same search were set against experiments, mostly for small molecules on silicon and metals, r²SCAN+rVV10's energy from the gas was off by 0.38 eV on average (70% of their mean size), and too low in 16. Against seven measured activation energies of eliminations from silanes, halodisilanes and germanes in the gas, r²SCAN+rVV10 with zero-point terms was off by 0.18 eV on average (8%), and missed our mark on the changes between like reactions (0.28 eV off, or about 100% of their mean size). On those molecules ωB97M-V (7%) and CCSD(T) (5%) met our marks. The highest step of one atom's removal didn't predict the measured activation energies of eight whole etches of Si and SiO₂, and missed our mark. Three of those, all by halogens or their atoms, had a stage for which no path to a stable product was found, and the other five were off by 0.8 eV on average (about 80%). These checks, and any counts of repeated searches, are from calculations in our DFT code, another code. The quickest 26 of 28 steps that were searched afresh in both codes had the same sort of outcome, though in one a search found only a part of the path. Their r²SCAN+rVV10 barriers and other energies differed by a mean 0.018 eV (under 2%), and by at most 0.05 eV but for two reaction energies (0.13 and 0.28 eV), whose searches probably found different products. The other 2 weren't compared.", "In a random 44 steps with a whole barrier, a harder search from another seed moved that by a mean 0.04 eV (3%), and lowered no highest saddle by over 0.05 eV, but in two it found only a barrier 0.3 or 0.5 eV (5 or 48%) higher. Of eight with a partial or stray path, it lowered one by 1.05 eV (75% of those barriers' mean). Of 11 with no barrier, it gave a saddle in one. ", "Energies are electronic ones, extrapolated to no smearing, with no zero-point, thermal or entropy terms and no spin–orbit coupling. They hold for this slab and coverage, and the slab's size wasn't varied for this case.", "A surface that earlier steps prepared may not be in its lowest form. "], "doubts": ["This is one patch of 1.2 nm² of one glass, whose sites differ from each other and from other patches'. Its top has tetrahedra that share an edge, which may be unusually reactive."], "reacting_bonds": {"mechanism_searched": "The reacting Si atom gains OH, and the N atom from which it parts gains H.", "site_and_mechanism": "directly", "bonds_to_form": ["Si71–O108", "N70–H109"], "bonds_to_break": ["O108–H109", "Si71–N70"]}, "outcome": "One saddle was found on the path. ", "values": [{"quantity": "barrier", "definition": "The energy of the saddle less that of the adsorbed complex. The path itself starts 0.28 eV above the latter, and no barrier between those two was calculated.", "eV": {"r²SCAN+rVV10": 1.27, "HSE06-D3(BJ)": 1.37, "rev-vdW-DF2": 1.21, "RPBE": 1.26}, "agreement": "The slab's 3 methods with dispersion span 0.16 eV, or 13% of r²SCAN+rVV10's value.", "zero_point_term_to_add_eV": {"r²SCAN+rVV10": -0.09}}, {"quantity": "saddle's energy from the gas", "definition": "The energy of the saddle less that of the reactants apart. It's negative where the saddle lies below the gas's level.", "eV": {"r²SCAN+rVV10": 0.61, "HSE06-D3(BJ)": 0.75, "rev-vdW-DF2": 0.62, "RPBE": 1.09}, "agreement": "The slab's 3 methods with dispersion agree on the sign, and span 0.14 eV, or 23% of r²SCAN+rVV10's value. RPBE, without dispersion, has the same sign as r²SCAN+rVV10.", "zero_point_term_to_add_eV": {"r²SCAN+rVV10": 0.0}}, {"quantity": "reverse barrier", "definition": "The energy of the saddle less that of the path's end.", "eV": {"r²SCAN+rVV10": 1.42, "HSE06-D3(BJ)": 1.44, "rev-vdW-DF2": 1.35, "RPBE": 1.55}, "agreement": "The slab's 3 methods with dispersion span 0.09 eV, or 6% of r²SCAN+rVV10's value.", "zero_point_term_to_add_eV": {"r²SCAN+rVV10": -0.06}}, {"quantity": "adsorption energy", "definition": "The energy of the adsorbed complex less that of the reactants apart. It's negative where the gas binds, before it reacts. Only places near the reacting sites were searched.", "eV": {"r²SCAN+rVV10": -0.66, "HSE06-D3(BJ)": -0.62, "rev-vdW-DF2": -0.59, "RPBE": -0.17}, "agreement": "The slab's 3 methods with dispersion agree on the sign, and span 0.07 eV, or 11% of r²SCAN+rVV10's value. RPBE, without dispersion, has the same sign as r²SCAN+rVV10.", "zero_point_term_to_add_eV": {"r²SCAN+rVV10": 0.09}}, {"quantity": "reaction energy", "definition": "The energy of the products apart less that of the reactants apart. It's negative where the step releases energy. The surface after was relaxed from this path's last intermediate, and may not be in its lowest form.", "eV": {"r²SCAN+rVV10": 0.25, "HSE06-D3(BJ)": 0.41, "rev-vdW-DF2": 0.25, "RPBE": -0.16}, "agreement": "The slab's 3 methods with dispersion agree on the sign, and span 0.16 eV, or 64% of r²SCAN+rVV10's value. RPBE, without dispersion, has the opposite sign to r²SCAN+rVV10.", "zero_point_term_to_add_eV": {"r²SCAN+rVV10": 0.04}}, {"quantity": "reaction energy to the lowest product found", "definition": "The same equation's energy, to the lowest product found, which DFT reached by another path. No path to that product is given. This case's series take this value. Its route or site: directly. In it N70 is bonded to H109, Si69 and Si60; H109 is bonded to N70.", "eV": {"r²SCAN+rVV10": 0.21, "HSE06-D3(BJ)": 0.34, "rev-vdW-DF2": 0.21, "RPBE": -0.16}, "agreement": "The slab's 3 methods with dispersion agree on the sign, and span 0.13 eV, or 62% of r²SCAN+rVV10's value. RPBE, without dispersion, has the opposite sign to r²SCAN+rVV10."}, {"quantity": "reaction energy before anything leaves", "definition": "The energy of the path's end less that of the reactants apart.", "eV": {"r²SCAN+rVV10": -0.8, "HSE06-D3(BJ)": -0.68, "rev-vdW-DF2": -0.73, "RPBE": -0.46}, "agreement": "The slab's 3 methods with dispersion agree on the sign, and span 0.12 eV, or 15% of r²SCAN+rVV10's value. RPBE, without dispersion, has the same sign as r²SCAN+rVV10.", "zero_point_term_to_add_eV": {"r²SCAN+rVV10": 0.06}}, {"quantity": "desorption energy of what leaves", "definition": "The energy of the products apart less that of the path's end. It includes the surface's relaxation afterwards, and no barrier to it was searched for.", "eV": {"r²SCAN+rVV10": 1.05, "HSE06-D3(BJ)": 1.09, "rev-vdW-DF2": 0.97, "RPBE": 0.31}, "agreement": "The slab's 3 methods with dispersion agree on the sign, and span 0.12 eV, or 11% of r²SCAN+rVV10's value. RPBE, without dispersion, has the same sign as r²SCAN+rVV10.", "zero_point_term_to_add_eV": {"r²SCAN+rVV10": -0.02}}], "rate_constants": {"about": "log₁₀ of rates in s⁻¹ over one saddle at one site, by harmonic transition-state theory. Each takes its method's energies, and r²SCAN+rVV10's quantum vibrations of the atoms that the zero-point terms cover, with those under 50 cm⁻¹ raised to that. The spread is that of the methods with dispersion. It isn't the whole error, since tunnelling, other paths, anharmonic motion and the other atoms' entropy are left out. None is given where a barrier is too low for the theory, or from a molecule that the method binds by under 3kT. They haven't been checked against measurements, and aren't rates of growth or etching.", "tables": [{"of": "From the gas over the saddle. It's for a free site and an ideal gas at 1 Torr, and holds while adsorbed molecules mostly desorb again. None is given where they would mostly fill the site.", "rates": [{"celsius": 25, "log10_per_second": {"r²SCAN+rVV10": -8.1, "HSE06-D3(BJ)": -10.5, "rev-vdW-DF2": -8.2, "RPBE": -16.2}, "spread_in_decades": 2.4}, {"celsius": 250, "log10_per_second": {"r²SCAN+rVV10": -3.9, "HSE06-D3(BJ)": -5.2, "rev-vdW-DF2": -4.0, "RPBE": -8.5}, "spread_in_decades": 1.3}, {"celsius": 600, "log10_per_second": {"r²SCAN+rVV10": -1.5, "HSE06-D3(BJ)": -2.3, "rev-vdW-DF2": -1.6, "RPBE": -4.3}, "spread_in_decades": 0.8}]}, {"of": "From the adsorbed complex over the saddle. The molecule can desorb instead, so this doesn't rank gases by how readily they react.", "rates": [{"celsius": 25, "log10_per_second": {"r²SCAN+rVV10": -7.9, "HSE06-D3(BJ)": -9.6, "rev-vdW-DF2": -6.9, "RPBE": -7.7}, "spread_in_decades": 2.7}, {"celsius": 250, "log10_per_second": {"r²SCAN+rVV10": 0.6, "HSE06-D3(BJ)": -0.3, "rev-vdW-DF2": 1.2, "RPBE": null}, "spread_in_decades": 1.5}, {"celsius": 600, "log10_per_second": {"r²SCAN+rVV10": 5.1, "HSE06-D3(BJ)": 4.6, "rev-vdW-DF2": 5.5, "RPBE": null}, "spread_in_decades": 0.9}]}, {"of": "Backwards from the path's end over the saddle. The molecule can desorb instead, so this doesn't rank gases by how readily they react.", "rates": [{"celsius": 25, "log10_per_second": {"r²SCAN+rVV10": -10.9, "HSE06-D3(BJ)": -11.2, "rev-vdW-DF2": -9.7, "RPBE": -13.3}, "spread_in_decades": 1.5}, {"celsius": 250, "log10_per_second": {"r²SCAN+rVV10": -1.0, "HSE06-D3(BJ)": -1.2, "rev-vdW-DF2": -0.3, "RPBE": -2.3}, "spread_in_decades": 0.9}, {"celsius": 600, "log10_per_second": {"r²SCAN+rVV10": 4.4, "HSE06-D3(BJ)": 4.3, "rev-vdW-DF2": 4.8, "RPBE": 3.6}, "spread_in_decades": 0.5}]}]}, "notes": ["Where two minima follow each other on the path, the saddle between them wasn't located. They can differ in conformation or in bonding.", "No saddle was located between intermediate 1 and intermediate 2. But a chain of 34 DFT points joins them, in steps of at most 0.45 Å for an atom and 0.15 Å for a bond, and in r²SCAN+rVV10 its top lies at +0.16 eV, against +0.61 eV for the saddle."], "states": {"about": "All of these are r²SCAN+rVV10's, unless a key names another method. An atom's number is its place in the cell, and a bonded neighbour is any atom within about 1.3 times the sum of the covalent radii, which at a saddle can be a mere contact. Energies count from the surface before the step, with any arriving gas far away. An imaginary wavenumber is from DFT's curvature along a direction that the optimiser's model gave, so its size is roughly a lower limit. Stiff vibrations are the harmonic ones above 1300 cm⁻¹, of the atoms around the reacting bonds alone. A slab's gap and edges are those of the whole thin slab at its k-points, surface states and underside included, so they aren't the material's own. Where a molecule has no bound empty level, its LUMO is a state of its box. The dipole is the whole cell's, and is positive where its positive end is on top. Bader's charges are from VASP's smooth valence density, in basins that critic2 found, and in tests lay up to 0.23 e from those of our DFT code (about 6% of Si's, and 10% of H's). ", "in_order": [{"state": "the surface before the step", "is": "a minimum", "lengths_Å": {"Si71–N70": 1.67}, "bonded_neighbours_Å": {"N70": "Si71 1.67, Si69 1.72, Si60 1.78", "Si71": "F103 1.58, F104 1.58, F106 1.58, N70 1.67"}, "bader_charges_e": {"N70": -2.32, "Si71": 3.25}, "gap_eV": {"r²SCAN+rVV10": 3.96, "HSE06-D3(BJ)": 4.66}, "band_edges_from_the_vacuum_eV": {"r²SCAN+rVV10": {"highest_filled": -5.13, "lowest_empty": -1.17}, "HSE06-D3(BJ)": {"highest_filled": -5.77, "lowest_empty": -1.1}}, "dipole_e_Å": 0.1}, {"state": "the arriving gas", "is": "a molecule of H₂O", "lengths_Å": {"O108–H109": 0.96}, "stiff_vibrations_per_cm": [1629, 3778, 3882], "bonded_neighbours_Å": {"O108": "H109 0.96, H110 0.96", "H109": "O108 0.96"}, "bader_charges_e": {"O108": -1.25, "H109": 0.62}, "homo_lumo_gap_eV": {"r²SCAN+rVV10": 7.19, "HSE06-D3(BJ)": 7.95}}, {"state": "the adsorbed complex", "is": "a minimum off the path, the lowest that was found with the gas whole, which may lie at another site", "energy_eV": -0.66, "lengths_Å": {"O108–H109": 0.96, "H110–N72": 1.87, "H109–F104": 2.15}, "stiff_vibrations_per_cm": [1670, 3269, 3794], "bonded_neighbours_Å": {"N72": "H90 1.01, Si69 1.76, Si59 1.78", "F104": "Si71 1.59", "O108": "H109 0.96, H110 0.99", "H109": "O108 0.96", "H110": "O108 0.99"}, "bader_charges_e": {"N72": -1.92, "F104": -0.85, "O108": -1.3, "H109": 0.61, "H110": 0.66, "sum over the atoms from the gas": -0.03}, "gap_eV": {"r²SCAN+rVV10": 3.93, "HSE06-D3(BJ)": 4.65}, "dipole_e_Å": 0.13}, {"state": "the path's start", "is": "a minimum", "energy_eV": -0.38, "lengths_Å": {"Si71–O108": 2.08, "N70–H109": 2.9, "O108–H109": 0.97, "Si71–N70": 1.71}}, {"state": "the saddle", "is": "a saddle", "energy_eV": 0.61, "lengths_Å": {"Si71–O108": 1.86, "N70–H109": 1.28, "O108–H109": 1.27, "Si71–N70": 1.81}, "angles_deg": {"H109–O108–Si71": 74, "N70–Si71–O108": 78, "O108–H109–N70": 131, "Si71–N70–H109": 75}, "imaginary_wavenumber_per_cm": 1186, "stiff_vibrations_per_cm": [1451, 1796, 3737], "bonded_neighbours_Å": {"N70": "H109 1.28, Si69 1.76, Si71 1.81, Si60 1.82", "Si71": "F104 1.60, F103 1.60, F106 1.65, N70 1.81, O108 1.86", "O108": "H110 0.97, Si71 1.86", "H109": "N70 1.28"}, "bader_charges_e": {"N70": -2.19, "Si71": 3.26, "O108": -1.34, "H109": 0.55}, "gap_eV": {"r²SCAN+rVV10": 4.08, "HSE06-D3(BJ)": 4.87}, "dipole_e_Å": -0.13}, {"state": "intermediate 1", "is": "a minimum", "energy_eV": -0.42, "lengths_Å": {"Si71–O108": 1.64, "N70–H109": 1.03, "O108–H109": 3.26, "Si71–N70": 1.87}}, {"state": "intermediate 2", "is": "a point with small forces, and perhaps no true minimum", "energy_eV": -0.44, "lengths_Å": {"Si71–O108": 1.59, "N70–H109": 1.02, "O108–H109": 2.93, "Si71–N70": 3.04}, "stiff_vibrations_per_cm": [3287, 3505], "bonded_neighbours_Å": {"N70": "H109 1.02, Si69 1.72, Si60 1.76", "Si71": "F103 1.57, F104 1.58, F106 1.59, O108 1.59", "O108": "H110 0.99, Si71 1.59", "H109": "N70 1.02"}, "bader_charges_e": {"N70": -2.0, "Si71": 3.27, "O108": -1.52, "H109": 0.47}, "gap_eV": {"r²SCAN+rVV10": 4.02, "HSE06-D3(BJ)": 4.76}, "dipole_e_Å": -0.21}, {"state": "the path's end", "is": "a minimum", "energy_eV": -0.8, "lengths_Å": {"Si71–O108": 1.58, "N70–H109": 1.01, "O108–H109": 3.52, "Si71–N70": 3.55}, "stiff_vibrations_per_cm": [2097, 3520], "bonded_neighbours_Å": {"N70": "H109 1.01, Si69 1.71, Si60 1.76", "Si71": "F103 1.57, F104 1.58, F106 1.58, O108 1.58", "O108": "H110 1.06, Si71 1.58", "H109": "N70 1.01"}, "bader_charges_e": {"N70": -1.99, "Si71": 3.27, "O108": -1.52, "H109": 0.46}, "gap_eV": {"r²SCAN+rVV10": 3.83, "HSE06-D3(BJ)": 4.47}, "dipole_e_Å": 0.13}, {"state": "the surface after the step", "is": "a minimum", "lengths_Å": {"N70–H109": 1.01}, "stiff_vibrations_per_cm": [3540], "bonded_neighbours_Å": {"N70": "H109 1.01, Si69 1.71, Si60 1.76", "H109": "N70 1.01"}, "bader_charges_e": {"N70": -2.0, "H109": 0.46}, "gap_eV": {"r²SCAN+rVV10": 3.83, "HSE06-D3(BJ)": 4.42}, "band_edges_from_the_vacuum_eV": {"r²SCAN+rVV10": {"highest_filled": -4.64, "lowest_empty": -0.82}, "HSE06-D3(BJ)": {"highest_filled": -5.3, "lowest_empty": -0.88}}, "dipole_e_Å": 0.43}, {"state": "the leaving gas", "is": "a molecule of SiHOF₃", "lengths_Å": {"Si71–O108": 1.6}, "stiff_vibrations_per_cm": [3871], "bonded_neighbours_Å": {"Si71": "F103 1.56, F106 1.57, F104 1.57, O108 1.60", "O108": "H110 0.96, Si71 1.60"}, "bader_charges_e": {"Si71": 3.28, "O108": -1.44}, "homo_lumo_gap_eV": {"r²SCAN+rVV10": 8.53, "HSE06-D3(BJ)": 9.32}}]}, "structures": {"about": "Positions in Å of the reacting groups and the atoms that hold them, with the vacuum along +z. The minima and saddles are r²SCAN+rVV10's. The slab is periodic in its plane, so two bonded atoms may be printed a cell apart.", "the path's start": "Si60 4.51 10.64 12.24; Si69 2.22 9.35 12.84; N70 3.28 10.51 13.51; Si71 3.60 10.86 15.15; F103 3.46 9.67 16.20; F104 3.51 12.36 15.67; F106 5.24 10.84 15.07; O108 1.55 10.96 15.46; H109 1.23 11.79 15.09; H110 1.10 10.21 14.96", "the saddle": "Si60 4.50 10.64 12.20; Si69 2.21 9.29 12.88; N70 3.27 10.52 13.54; Si71 3.68 10.75 15.29; F103 3.05 9.84 16.44; F104 4.42 12.13 15.63; F106 5.09 9.89 15.24; O108 2.08 11.69 15.15; H109 2.41 11.35 13.97; H110 1.35 11.12 15.41", "the path's end": "Si60 4.50 10.65 12.25; Si69 2.23 9.34 12.84; N70 3.25 10.55 13.49; Si71 1.08 11.61 16.09; F103 0.36 12.08 17.41; F104 1.70 12.91 15.46; F106 2.31 10.70 16.52; O108 -10.64 10.86 15.11; H109 -7.21 10.47 14.46; H110 -10.32 9.95 14.67"}, "run_times": ["r²SCAN+rVV10 relaxation in VASP, with the learned potential PET-MAD choosing the steps (103 atoms): 862 s on 16 vCPUs (AMD EPYC).", "r²SCAN+rVV10 single point in VASP, after a rough start in RPBE, 30 runs (103 to 110 atoms): 150 to 377 s each on 32 vCPUs (AMD EPYC, Intel Xeon).", "search for the lowest product with the learned potential PET-MAD and D3(BJ), 3 runs (105 to 110 atoms): 355 to 853 s each on 16 vCPUs (AMD EPYC).", "r²SCAN+rVV10 relaxation in VASP, with the learned potential PET-MAD choosing the steps, 19 runs (103 to 110 atoms): 128 to 383 s each on 32 vCPUs (AMD EPYC, Intel Xeon).", "r²SCAN+rVV10 relaxation of a molecule in VASP, with the learned potential PET-MAD choosing the steps, 5 runs (2 to 6 atoms): 79 to 192 s each on 8 vCPUs (AMD EPYC, Intel Xeon).", "r²SCAN+rVV10 single point of a molecule in VASP, after a rough start in RPBE, 5 runs (2 to 6 atoms): 91 to 126 s each on 8 vCPUs (AMD EPYC, Intel Xeon).", "relaxations with the learned potential PET-MAD and D3(BJ) (107 atoms): 586 s on 8 vCPUs (AMD EPYC).", "search for the step's paths with the learned potential PET-MAD and D3(BJ) (110 atoms): 3,502 s on 16 vCPUs (AMD EPYC).", "starts for a second search with the learned potential PET-MAD and D3(BJ) (110 atoms): 674 s on 8 vCPUs (AMD EPYC).", "searches for saddles and their ends with a learned potential, and not DFT (110 atoms): 62 s on one shared H100.", "single points on a second search's paths with the learned potential PET-MAD and D3(BJ) (110 atoms): 243 s on 4 vCPUs (AMD EPYC).", "r²SCAN+rVV10 search for saddles and their ends in VASP, with the learned potential PET-MAD choosing the steps (110 atoms): 14,015 s on 32 vCPUs (AMD EPYC).", "first guesses at the step's saddles with the learned potential PET-MAD and D3(BJ) (110 atoms): 494 s on 16 vCPUs (AMD EPYC).", "relaxations with a learned potential, and not DFT (104 atoms): 17 s on one shared H100.", "checks of the proposed structures with the learned potential PET-MAD and D3(BJ) (110 atoms): 47 s on 8 vCPUs (Intel Xeon).", "rev-vdW-DF2 single point of a molecule in VASP, after a rough start in RPBE, 2 runs (3 to 6 atoms): 34 to 38 s each on 8 vCPUs (AMD EPYC, Intel Xeon).", "RPBE single point of a molecule in VASP, after a rough start in RPBE, 2 runs (3 to 6 atoms): 19 to 20 s each on 8 vCPUs (AMD EPYC, Intel Xeon).", "HSE06-D3(BJ) single point of a molecule in VASP, after a rough start in RPBE, 2 runs (3 to 6 atoms): 25 to 29 s each on 8 vCPUs (AMD EPYC, Intel Xeon).", "rev-vdW-DF2 single point in VASP, after a rough start in RPBE, 10 runs (104 to 110 atoms): 116 to 273 s each on 16 vCPUs (AMD EPYC).", "RPBE single point in VASP, after a rough start in RPBE, 10 runs (104 to 110 atoms): 78 to 153 s each on 16 vCPUs (AMD EPYC, Intel Xeon).", "HSE06-D3(BJ) single point in VASP, after a rough start in RPBE, 10 runs (104 to 110 atoms): 191 to 328 s each on 32 vCPUs (AMD EPYC, Intel Xeon).", "r²SCAN+rVV10 force constants by finite differences in VASP, 10 runs (104 to 110 atoms): 1,111 to 4,520 s each on 32 vCPUs (AMD EPYC, Intel Xeon).", "r²SCAN+rVV10 force constants by finite differences in VASP, 2 runs (3 to 6 atoms): 425 to 796 s each on 8 vCPUs (AMD EPYC, Intel Xeon).", "r²SCAN+rVV10 search for a saddle and its ends in VASP, with the learned potential PET-MAD choosing the steps (110 atoms): 2,078 s on 32 vCPUs (AMD EPYC).", "r²SCAN+rVV10 chain of points between two minima in VASP, with the learned potential PET-MAD choosing the steps (110 atoms): 4,362 s on 32 vCPUs (Intel Xeon)."]}